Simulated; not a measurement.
{"property": "XPS core-level shifts at a defect", "host": "zinc-blende ZnSe", "formula": "ZnSe", "space_group": "F-43m", "defect": "N on a site of Se next to a vacancy of Se", "symbol": "N_Se–v_Se(+1)", "charge": 1, "series": ["Core-level shifts of N in zinc-blende ZnSe", "Core-level shifts of the host's atoms around a guest on a site of Se next to a vacancy of Se in zinc-blende ZnSe"], "method": "Every value is calculated by DFT, and not measured, in the plane-wave PAW program VASP 6.6.1. The cell has 216 sites, on a lattice from r²SCAN in our DFT code, with one mean-value k-point, a cutoff of 410 eV, a finer grid for the density than usual and the PAW files N, Se_GW and Zn. The start is the lowest state of this charge in an earlier search of many sites, shapes and spins, in r²SCAN and HSE06. Its relaxation is in the meta-GGA r²SCAN, as a closed shell. That state's bonds, charges and core levels are used to choose at most three atoms, within 5.5 Å of the defect. On that structure, r²SCAN, the screened hybrid HSE06 and the GGA PBEsol give each one's binding energy as the difference of two total energies (ΔSCF), without and with a whole core hole. Its electron leaves the cell, the valence electrons relax, and the atoms and the other core electrons are held. The hole has no spin, and there is no spin–orbit coupling. Such an energy holds a constant of the PAW file, so only its shift is given, from a reference in the same supercell. Our own code aligns each cell with the perfect one by its far atoms' core levels, and takes out the potential of a charged defect's images, as Kumagai and Oba's point charges (Phys. Rev. B 89, 195205) in the crystal's calculated static permittivity. Bader charges are from critic2, with the smooth valence density summed in the whole density's basins, so they can differ from all-electron ones. The warm-ups start from neutral atoms' density, which in a charged cell draws a harmless warning from VASP's mixer (BRMIX).", "definitions": "A positive shift is to a higher binding energy. It's that between two peaks of one sample, with one Fermi level, in the limit of few defects. A defect that moves the Fermi level also moves all the peaks together, which isn't counted. A charged defect's own potential is counted, with no screening by free carriers or by a nearby defect of the other sign. The initial-state part is from the Kohn–Sham core level in the ground state, and the screening part is the rest, which is negative where the electrons screen the hole better than at the reference. The final state is the one that an SCF with a closed shell reached, and there are no satellites, widths or intensities. Few atoms lie beside a dilute defect, so a shift doesn't show that its peak could be seen. A small v is a vacancy.", "lab_check": "This method missed its lab check, whose mark was a mean miss of 25%. On 36 shifts of a host's atom with one or two known bonds changed, r²SCAN's mean miss was 0.63 eV, or 56% of the measured shifts' mean size (59% in HSE06 and 52% in PBEsol). Of the 34 that were measured at 0.3 eV or more, it gave 33 the right sign and 1 almost no shift, but it gave the smaller shift of Si–H in silicon the wrong sign. All are lines of O, C, Si, Ge or As, so no metal's line was checked, and none was measured at a lone defect in a bulk crystal. They are of the same bond at a surface, at an interface or in a film, where its strain, screening and charge differ. Our shift was too large in 13 of the 14 where our defect was charged (mostly O–H), and too small in 15 of the 22 where it was neutral. On 6 shifts between two forms of a guest, mostly in heavily doped or implanted samples, r²SCAN's mean miss was 2.55 eV (89%), with every sign right. Most of that miss is from two shifts in SiO₂ between forms of opposite charge, which it made about 2.5 times too large.", "known_error": "In our tests in r²SCAN, a cell about twice as large moved 35 shifts at 16 charged defects by a mean 0.02 eV (1.5% of their mean size) and at most 0.08, and 12 shifts at 6 neutral ones by a mean 0.04 eV (6%) and at most 0.15, at a deep defect in silicon. A cutoff of 600 eV with harder PAW files for the light elements moved 20 shifts by a mean 0.01 eV (0.7%). Like atoms' core levels in the perfect cells differ by up to 0.04 eV, and mostly by under 0.01, so a shift of under 0.1 eV means little. Searching 61 defects again, with three times the random moves, found a lower state at 7 of their 183 stable charges (4%).", "lines": [{"line": "N 1s", "atom": "N1", "which": "the defect's own N", "neighbours_in_r²SCAN": "4 Zn at 1.91 to 1.99 Å", "Bader_charge_in_r²SCAN_e": -1.44, "against": "the line of N_Se(-1) in the same crystal", "shift_eV": {"r²SCAN": 0.73, "HSE06": 0.75, "PBEsol": 0.69}, "agreement_between_methods": "The three methods agree on the sign. They span 0.06 eV, or 8% of their mean size.", "parts_in_r²SCAN_eV": {"initial_state": 0.72, "screening": 0.01}, "alignment_and_images_included_in_r²SCAN_eV": 0.44, "reference_sites_in_r²SCAN": [{"neighbours": "4 Zn at 1.96 Å", "Bader_charge_e": -1.44}]}, {"line": "Zn 2p", "atom": "Zn2", "which": "the Zn whose bonds the defect changes most, or one of several such, which is on or near a site of its own, 1.9 Å from the nearest part of the defect", "neighbours_in_r²SCAN": "1 N at 1.91 Å and 2 Se at 2.46 Å", "Bader_charge_in_r²SCAN_e": 0.89, "against": "the line of Zn in the perfect crystal", "shift_eV": {"r²SCAN": 0.41, "HSE06": 0.43, "PBEsol": 0.4}, "agreement_between_methods": "The three methods agree on the sign. They span 0.03 eV, or 7% of their mean size.", "parts_in_r²SCAN_eV": {"initial_state": 0.34, "screening": 0.07}, "alignment_and_images_included_in_r²SCAN_eV": 0.17, "reference_sites_in_r²SCAN": [{"neighbours": "4 Se at 2.45 Å", "Bader_charge_e": 0.81}]}, {"line": "Se 3d", "atom": "Se21", "which": "of the Se at and around the defect, the one with the largest initial-state shift, which is on or near a site of its own, 4.0 Å from the nearest part of the defect", "neighbours_in_r²SCAN": "4 Zn at 2.37 to 2.50 Å", "Bader_charge_in_r²SCAN_e": -0.8, "against": "the line of Se in the perfect crystal", "shift_eV": {"r²SCAN": 0.53, "HSE06": 0.54, "PBEsol": 0.49}, "agreement_between_methods": "The three methods agree on the sign. They span 0.05 eV, or 10% of their mean size.", "parts_in_r²SCAN_eV": {"initial_state": 0.52, "screening": 0.01}, "alignment_and_images_included_in_r²SCAN_eV": 0.15, "reference_sites_in_r²SCAN": [{"neighbours": "4 Zn at 2.45 Å", "Bader_charge_e": -0.81}]}], "structure_in_r²SCAN": {"shape": "One N lies on a 4-fold site of Se, with 4 Zn at 1.91 to 1.99 Å. A 4-fold site of Se is empty, 4.12 Å from the N.", "largest_force_eV_per_Å": 0.03, "triplet_above_the_closed_shell_at_this_structure_and_k_point_eV": 2.32, "nearest_and_most_shifted_atoms": {"columns": "atom, x, y and z (Å from the defect's middle), Bader charge (e), and initial-state shift (eV; N 1s, Se 3d and Zn 2p) from its own site in the perfect crystal, or for one of the defect's own atoms from its reference", "rows": ["N1 0.013 1.456 -1.456 -1.44 +0.72", "Zn2 1.411 0.539 -0.537 +0.89 +0.34", "Zn3 -1.093 0.293 -2.587 +0.93 -0.15", "Zn4 -1.093 2.587 -0.293 +0.93 -0.15", "Zn5 1.122 2.628 -2.627 +0.90 -0.19", "Zn6 -1.771 0.313 3.182 +0.77 +0.84", "Zn7 -1.772 -3.182 -0.313 +0.77 +0.83", "Zn8 1.744 -3.222 3.222 +0.78 +0.90", "Se9 2.751 1.409 -4.150 -0.82 +0.07", "Se10 2.751 4.151 -1.409 -0.82 +0.07", "Se11 -0.016 4.184 -4.184 -0.81 +0.06", "Se12 -2.769 1.364 -4.140 -0.81 +0.08", "Se13 -2.769 4.141 -1.364 -0.81 +0.08", "Se14 -0.036 -1.366 -4.159 -0.81 +0.14", "Se15 -0.036 4.159 1.366 -0.81 +0.15", "Se16 2.723 -1.381 -1.344 -0.82 +0.35", "Se17 -2.858 -1.481 4.301 -0.80 +0.51", "Se18 -2.858 -4.301 1.482 -0.80 +0.51", "Se19 2.836 -4.302 1.418 -0.80 +0.51", "Se20 2.836 -1.418 4.303 -0.80 +0.51", "Se21 -0.051 -4.317 4.318 -0.80 +0.52"]}, "references": {"N_Se(-1)": "One N lies on a 4-fold site of Se, with 4 Zn at 1.96 Å."}, "primitive_cell_Å": ["2.8333 -2.8333 0.0000", "-2.8333 0.0000 -2.8333", "2.8333 2.8333 0.0000"], "supercell_matrix": [[-3, 0, 3], [-3, 0, -3], [-3, -6, -3]], "nearest_image_Å": 17}, "run_times": ["r²SCAN relaxation in VASP, with core levels and a triplet's single point, 2 runs (215 to 216 atoms): 2,677 to 3,584 s each on 16 vCPUs (AMD EPYC).", "r²SCAN relaxation of the perfect cell in VASP, with core levels (216 atoms): 1,062 s on 16 vCPUs (Intel Xeon).", "r²SCAN single point in VASP, and its Bader charges in critic2, 3 runs (215 to 216 atoms): 980 to 1,713 s each on 16 vCPUs (AMD EPYC, Intel Xeon).", "r²SCAN single points without a core hole and with each, in VASP, from a semilocal warm-up, 4 runs (215 to 216 atoms): 1,565 to 4,133 s each on 16 vCPUs (AMD EPYC, Intel Xeon).", "HSE06 single point without a core hole, in VASP, from a semilocal warm-up, 3 runs (215 to 216 atoms): 5,890 to 9,013 s each on 16 vCPUs (AMD EPYC, Intel Xeon).", "HSE06 single point with a core hole, in VASP, from a semilocal warm-up, 6 runs (215 to 216 atoms): 5,053 to 10,220 s each on 16 vCPUs (AMD EPYC, Intel Xeon).", "PBEsol single points without a core hole and with each, in VASP, from a semilocal warm-up, 4 runs (215 to 216 atoms): 1,057 to 3,522 s each on 16 vCPUs (AMD EPYC, Intel Xeon).", "PBEsol single point without a core hole, in VASP, from a semilocal warm-up (216 atoms): 581 s on 16 vCPUs (Intel Xeon)."]}